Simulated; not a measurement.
{"formula": "Rb2K4Co2O5", "space_group": "P4_2/mnm", "property": "magnetic ground state among collinear orders", "method": {"name": "r²SCAN+U (U = 2.3 eV on Co)", "program": "dft", "known_error": "On oxides and halides with a U in our tests, it told rightly whether a magnet has a net moment or is an antiferromagnet in 158 of 184, missed measured ordered moments by 0.3 μB on average, and gave an order to 10 of 11 that really have none. Its competing phases and elements may have used one too. Put on one zero, their energies agreed within 0.13 meV per atom in nine of ten, but about one magnetic run in fifty ended in another state."}, "notes": ["The moments are spins alone, and a site's is that within a sphere whose radius is about 0.4 of its atom's shortest bond.", "A label such as O2 counts that element's sites, in the structure's order.", "In our tests on oxides, the gap in r²SCAN with a U missed measured ones by 0.5 eV on average, and was about as often too wide as too narrow."], "caution": "Some of these results are doubtful; see the notes after them.", "values": {"magnetic_order": "antiferromagnetic", "kind_of_order_is_decided_in_this_method": true, "net_moment_μB_per_formula_unit": 0.0, "site_moments_μB": {"Co": [2.34, -2.34], "O2": [0.15, -0.15]}, "list_of_orders": [{"order": "the ground state's order (spins opposed in all of the Co–Co pairs at 3.89 Å and all at 4.81 Å)", "energy_meV_per_magnetic_atom": -52}, {"order": "spins opposed in all of the Co–Co pairs at 3.89 Å and half at 4.81 Å", "energy_meV_per_magnetic_atom": -50}, {"order": "spins opposed in all of the Co–Co pairs at 3.89 Å and none at 4.81 Å", "energy_meV_per_magnetic_atom": -49}, {"order": "spins opposed in half of the Co–Co pairs at 3.89 Å and half at 4.81 Å", "energy_meV_per_magnetic_atom": -26}, {"order": "parallel spins", "energy_meV_per_magnetic_atom": 0}]}, "structure": {"cell": {"a": 6.684, "c": 11.768}, "sites": [["Rb", "4f", 0.3147, 0.3147, 0], ["K", "4d", 0, 0.5, 0.25], ["K", "4e", 0, 0, 0.221], ["Co", "4g", 0.2043, 0.7957, 0], ["O", "2a", 0, 0, 0], ["O", "8j", 0.2167, 0.2167, 0.3589]], "relaxed_in": "r²SCAN+U (U = 2.3 eV on Co)", "starting_structure": "a calculated one from the Materials Project"}, "ground_state": {"method": "r²SCAN+U", "program": "dft", "energy_above_hull_meV_per_atom": 0}, "notes_on_the_results": {"notes": ["By their coarse meshes of k-points, the list's energies can be several meV off.", "Spins are opposed in all of the Co–Co pairs at 3.86 Å and in all at 4.80 Å. The spins form alternating (101) layers, 2.4 to 3.4 Å apart. The pairs that O bridges at over 140° are Co–O–Co at 3.86 Å (180°), all opposed.", "This is the lowest state found from ten collinear starts. The list's distances and energies, per Co, are from rougher runs with fewer k-points, on the structure relaxed from parallel spins. With the two compared states relaxed and with the full k-points, this state lies 53 meV per Co below parallel spins. The list leaves out further states, from −3.4 up.", "The electrons with a U may settle in several states, and this is the lowest that a search found in this cell."]}}